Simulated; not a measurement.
{"formula": "KFe3(SeO4)2(OH)6", "space_group": "R-3m", "property": "effective masses", "method": {"name": "r²SCAN+U without spin–orbit coupling or phonons, as the bare bands' conductivity masses, averaged over each edge's carriers at 300 K", "program": "The DFT code and BoltzTraP2 26.3.1"}, "notes": ["A carrier's mass is the harmonic mean over directions.", "The distance to the next band is the least at one k-point, among the states within 0.1 eV of the edge.", "The masses are averaged over magnetic domains.", "A density-of-states mass is that of one band with both spins which would hold as many carriers.", "The moments are held in their order, which a real crystal may have lost at 300 K. Another order, even of nearly the same energy, can halve or double a heavy mass.", "Values are capped at 50 mₑ. A heavier mass is only rough, and the interpolation's noise can make it far too light.", "These masses can depend strongly on the U, and with the same U two codes differed by a quarter in one of our tests. Real carriers in such a crystal may hop as small polarons, which are left out.", "Coordinates of k are in the reciprocal axes of the conventional cell.", "The remaining notes are on the crystal's structure and ground state.", "In our tests on oxides, the gap in r²SCAN with a U missed measured ones by 0.5 eV on average, and was about as often too wide as too narrow.", "r²SCAN+U can choose the wrong magnetic order, or give one to a crystal that really has none."], "caution": "Some of these results are doubtful; see the notes after them.", "structure": {"cell": {"a": 7.427, "c": 17.516}, "sites": [["K", "3a", 0, 0, 0], ["Fe", "9d", 0.5, 0, 0.5], ["H", "18h", 0.1383, 0.8617, 0.55], ["Se", "6c", 0, 0, 0.312], ["O", "6c", 0, 0, 0.4052], ["O", "18h", 0.121, 0.879, 0.7199], ["O", "18h", 0.1258, 0.8742, 0.1393]], "relaxed_in": "r²SCAN+U (U = 2.5 eV on Fe)", "starting_structure": "a measured one from the Crystallography Open Database"}, "values": {"electron_mass_mₑ": 6.8, "electron_masses_by_direction_mₑ": {"in the ab plane": 4.6, "along c": "over 50"}, "electron_density_of_states_mass_mₑ": 10, "effective_density_of_conduction_states_at_300_K_per_cm3": 8.2e+20, "conduction_bottom_at": "zone-boundary point k = (0.5, 0, 0.5)", "distance_to_the_next_conduction_band_of_its_spin_eV": 0.0, "distance_to_the_conduction_bottom_of_the_other_spin_eV": 0.15, "hole_mass_mₑ": 1.4, "hole_masses_by_direction_mₑ": {"in the ab plane": 0.98, "along c": 38}, "hole_density_of_states_mass_mₑ": 1.7, "effective_density_of_valence_states_at_300_K_per_cm3": 5.6e+19, "valence_top_at": "zone-boundary point k = (0, 0.5, 1)", "distance_to_the_next_valence_band_of_its_spin_eV": 0.78, "distance_to_the_valence_top_of_the_other_spin_eV": 0.5}, "ground_state": {"method": "r²SCAN+U", "program": "dft", "energy_above_hull_meV_per_atom": 0, "magnetic_order": "ferrimagnetic", "kind_of_order_is_decided_in_this_method": false}, "notes_on_the_results": {"notes": ["Electrons, whose edge lies at the zone-boundary point k = (0.5, 0, 0.5): 4.56 mₑ in the ab plane and 190 along c, with a harmonic mean of 6.75. Their density-of-states mass, that of one band with both spins which would hold as many carriers as all their valleys do, is 10.2 mₑ. At the edge's own wavevector, the next band of its spin lies 0.03 eV higher. Among the states within 0.1 eV of the edge, that vertical distance falls to zero. The other spin's edge lies about 0.15 eV higher.", "HSE06 puts the conduction bottom at zone-boundary point k = (0, 0, 1.5), so the electrons' masses may differ from these.", "The remaining notes are on the crystal's structure and ground state.", "The magnetic order is undecided, since the lowest states are too close to rank with confidence.", "The gap depends on the order: in r²SCAN+U and on the same k-points, another state, with opposed spins and no net moment, has a gap that is 0.34 eV wider.", "A non-collinear magnetic order, of which none was calculated, is likely to be lower.", "In its magnetic order, a distortion shifts atoms by up to 0.01 Å, which is averaged out in the structure that is given."], "on_the_method": {"known_error": "We have no test on magnets or on bands as narrow as its electrons', whose masses depend strongly on the functional and the U, and whose real carriers often hop as small polarons."}}, "run_times": {"this_property": ["r²SCAN+U single point with band energies, 5 runs (26 atoms, 6×6×6 k-mesh, spin-polarised): from 28 s (bands at 57 k-points) to 79 s (bands at 293 k-points) on 16 vCPUs (AMD EPYC), summing to 4.7 min.", "BoltzTraP2, band interpolation and Boltzmann transport (26 atoms, 10 bands, 572 irreducible k-points): 9 s on 4 vCPUs (AMD EPYC).", "Together these used 75 vCPU-minutes."]}}